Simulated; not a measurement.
{"formula": "Cs3NaNp2O9", "space_group": "P-3m1", "property": "orbital make-up of the electronic states", "method": {"name": "r²SCAN, with Löwdin's projections of the states", "program": "our DFT code", "known_error": "In our tests on 61 crystals, our DFT code and VASP agreed within 0.05 eV on a centre and 1 point on a share nine times in ten, but another choice of orbitals often changes a share by 10 to 60% of itself, and typically moves a centre by 0.1 eV, or by 0.3 for an early metal's d and 0.7 for a metal's p."}, "notes": ["Our DFT code projects the states on free atoms' orbitals, made orthogonal by Löwdin's method, and our own script averages over energy, so counts and shares are approximate.", "A shell's centre is the mean energy of the middle 80% of its filled states, over all its element's atoms, and its marks are the means around their 10% and 90% points. Its count includes its share of the bonds, so a formally empty shell has one too.", "What a shell has below the lowest energy that is counted, as in the 2s bands of N, O and F, is left out, so its count can be short.", "Energies are from the valence-band top, and states are counted down to −12 eV, or −17 for Cs 5p. A shell may have gaps between its marks, so its centre is a mean and needn't be a level. Weight in a distant band can pull a mark far out, and the centre too.", "In reality the 5f states of Np are much changed by spin–orbit coupling and by correlation, which are left out, so their figures are only a rough guide.", "The shares of the highest filled and the lowest empty state are means over any states that are degenerate with them. Those within 0.3 eV can differ, since a flatter band nearby can outweigh that state.", "The rest of the states lies in shells that aren't named, such as most elements' outer s, or in no orbital, as between the atoms. Most metals' empty p shells aren't projected on, so their neighbours' counts and shares take in part of that weight.", "The empty d shell of Cs isn't projected on, so the other atoms' shares take in part of that weight.", "The d shell of Np is wide enough to take in part of the neighbours' states, so its weight in the filled states can be too high.", "These states are calculated without spin–orbit coupling, which would split Cs 5p.", "The remaining notes are on the crystal's structure and ground state.", "Where empty 5f levels set the gap, that in r²SCAN can be far narrower than a hybrid functional's, and we haven't tested it against measurement.", "With spin–orbit coupling a gap in r²SCAN is usually too narrow, so it needn't be nearer the real one than the gap without."], "values": {"filled_shells": {"Cs 5p": {"electrons_per_atom": 5.9, "centre_eV": -6.19, "lower_mark_eV": -6.6, "upper_mark_eV": -4.3}, "Np 6d": {"electrons_per_atom": 1.7, "centre_eV": -3.17, "lower_mark_eV": -5.9, "upper_mark_eV": -1.9}, "Np 5f": {"electrons_per_atom": 3.5, "centre_eV": -2.04, "lower_mark_eV": -2.8, "upper_mark_eV": -0.9}, "O 2p": {"electrons_per_atom": 4.6, "centre_eV": -1.87, "lower_mark_eV": -3.5, "upper_mark_eV": -0.3}}, "shares_within_0.3_eV_of_the_valence_band_top_percent": {"O 2p": 85, "Np 5f": 6, "the rest": 8}, "shares_within_0.3_eV_of_the_conduction_band_bottom_percent": {"Np 5f": 99, "the rest": 1}, "shares_of_the_highest_filled_state_percent": {"O 2p": 84, "Np 5f": 6, "the rest": 10}, "shares_of_the_lowest_empty_state_percent": {"Np 5f": 99}}, "structure": {"cell": {"a": 6.277, "c": 7.759}, "sites": [["Cs", "1a", 0, 0, 0], ["Cs", "2d", "1/3", "2/3", 0.3513], ["Na", "1b", 0, 0, 0.5], ["Np", "2d", "1/3", "2/3", 0.8478], ["O", "3e", 0.5, 0, 0], ["O", "6i", 0.1888, 0.8112, 0.704]], "relaxed_in": "r²SCAN", "starting_structure": "a calculated one from the Alexandria database"}, "ground_state": {"method": "r²SCAN", "program": "our DFT code", "energy_above_hull_meV_per_atom": 85, "magnetic_order": "none"}, "notes_on_the_results": {"notes": ["The highest energy at which Cs 5p holds most of the states is −5.75 eV, and the next band begins 1.85 eV above that."]}, "run_times": {"this_property": ["Our DFT code, r²SCAN single point with density of states (15 atoms, 100 k-points, 700-point k-mesh for the density of states): 24 s on 16 vCPUs (Intel Xeon)."]}}